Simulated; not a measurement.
{"material": "YScO₃/CaTi₀.₇₅Ge₀.₂₅O₃ on SrTiO₃(001)", "family": "junctions of perovskite oxides", "design": {"substrate": "SrTiO3", "face": "001", "first": "YScO3", "second": "CaTi0.75Ge0.25O3"}, "junction": "YScO₃/CaTi₀.₇₅Ge₀.₂₅O₃ on SrTiO₃(001)", "structure": "perovskite", "substrate": "SrTiO₃", "face": "(001)", "method": {"program": "dft", "version": "0.2.0 for most permittivities and relaxations of superlattices", "settings": "PAW at 520 eV. Each layer is relaxed in r²SCAN as a strained bulk crystal. Its band edges are those of a dielectric-dependent hybrid, which is PBE0 with its share of exact exchange set once to the inverse of the layer's electronic permittivity in r²SCAN. r²SCAN adds the shifts from a finer k-mesh and from spin–orbit coupling. The potentials at the atoms of an r²SCAN superlattice line up the two layers, whose middles are held while the interfaces relax, and the barriers are the mean of its two interfaces'."}, "check_against_measurements": {"summary": "The barrier for holes was compared with five measured junctions (Schafranek et al., 2011; Treske et al., 2015; Baniecki et al., 2017; Kim et al., 2019; Hoffmann et al., 2026), which are too few for a verdict. Two of the five are photoemission values that their authors think 0.3 and 0.4 eV too small, and two more junctions were left out since laboratories disagree. Its mean error was 0.58 eV in a value, more than the measured values' mean size of 0.34 eV, and 0.43 eV in a change between two junctions, which beats predicting no change (0.73 eV) only through one of the five. Two barriers calculated as 1.1 eV were measured as 0.16 and 0.30 eV, and one calculated as −0.54 eV as 0.15 eV. HSE06, which hadn't been chosen beforehand, did better on the same five, with 0.37 eV in a value and 0.16 eV in a change. The barrier for electrons did worse than predicting no change, with a mean error of 1.2 eV on six junctions, whose values were derived from valence offsets and gaps, or from tunnelling fits that their authors call underestimates (Kim et al., 2017 and 2019; Cho et al., 2021). Alloys and the gaps are unchecked.", "properties": {"barrier for holes": {"bar": "missed, with too few cases, an error in a change of 0.43 eV, against a bar of 0.35 and 0.73 for predicting no change, and an error in a value of 0.58 eV, against a bar of 0.17", "least_change_taken_as_resolved": "0.75 eV"}}, "failed": {"barrier for electrons": "an error in a change of 0.83 eV, against a bar of 0.13 and 0.27 for predicting no change"}}, "warnings": "An alloy is one small ordered cell, the interfaces are undoped, and the atoms don't vibrate. Whether a layer could be grown, or would relax its strain, separate or take another structure, is untested. Each bulk layer keeps a centre of inversion, so a ferroelectric is calculated unpolarised. The superlattice's free planes can polarise. In five junctions with a titanate, barring their moves in the plane changed the r²SCAN line-up by up to 0.05 eV. Relaxed in the DFT code's r²SCAN, eleven alloys' lattice constants lay from 0.1% below to 0.8% above the interpolated ones, so an alloy's strains can be out by that much. Two B cations in equal amounts are in rock-salt order, whose gap may be far from a random alloy's. The layers share an AO plane at one interface and a BO₂ plane at the other, and the barriers are the mean of the two. Those planes leave no charge even where the cations' valences differ, so any electron gas is left out.", "definitions": "The barrier for electrons is the second layer's conduction edge less the first's, and that for holes is the first's valence edge less the second's. Of the four methods, the last is the result, and the only one that the check against measurements speaks of. The substrate only sets the lattice in the plane. Strain is positive under tension, against a lattice that in an alloy is interpolated linearly between calculated ones.", "barriers_from_the_first_layer_into_the_second_eV": {"r²SCAN": {"electrons": -2.61, "holes": 0.306}, "HSE06": {"electrons": -2.742, "holes": 0.302}, "dielectric-dependent hybrid": {"electrons": -2.873, "holes": 0.077}, "that hybrid with spin–orbit coupling": {"electrons": -2.873, "holes": 0.084}}, "calculated_alignment": "between straddling and staggered, as one barrier is under 0.1 eV", "layers": [{"material": "YScO₃", "is_an_ordered_model_of_an_alloy": false, "strains_along_the_cell_vectors_in_the_plane_percent": [-0.9, -0.9], "principal_strains_in_the_plane_percent": [-0.9, -0.9], "strain_along_the_growth_percent": 1.2, "mean_bonds_A": {"Sc–O": 2.094}, "mean_B_O_B_angles_degrees": {"in the plane": 141.0, "across the plane": 137.8}, "electronic_permittivity_r2scan": 4.34, "share_of_exact_exchange": 0.23, "orbitals_of_the_edges_r2scan": {"valence": {"O 2p": 0.965, "Y 4p": 0.006, "Y 4d": 0.026}, "conduction": {"O 2p": 0.058, "Sc 3d": 0.841, "Y 4d": 0.101}}, "gap_eV": {"r²SCAN": 5.015, "HSE06": 6.294, "dielectric-dependent hybrid": 6.843, "that hybrid with spin–orbit coupling": 6.835}, "structure_before_relaxing_A": {"symbols": ["O", "O", "O", "O", "O", "O", "O", "O", "O", "O", "O", "O", "Sc", "Sc", "Sc", "Sc", "Y", "Y", "Y", "Y"], "cell": [[5.524, 0.0, 0.0], [0.0, 5.524, 0.0], [0.0, 0.0, 7.925734]], "positions": [[1.2429, 1.5191, -0.198139], [4.0049, 1.2429, 0.198139], [1.5191, 4.2811, -0.198139], [4.2811, 4.0049, 0.198139], [0.276206, 0.0, 1.981434], [2.485794, 2.762, 1.981434], [1.2429, 1.5191, 4.161006], [4.0049, 1.2429, 3.764728], [1.5191, 4.2811, 4.161006], [4.2811, 4.0049, 3.764728], [-0.276206, 0.0, 5.944301], [3.038206, 2.762, 5.944301], [0.0, 0.0, 0.0], [2.762, 2.762, 0.0], [0.0, 0.0, 3.962867], [2.762, 2.762, 3.962867], [2.762, 0.0, 1.981434], [0.0, 2.762, 1.981434], [2.762, 0.0, 5.944301], [0.0, 2.762, 5.944301]]}, "structure_after_relaxing_A": {"symbols": ["O", "O", "O", "O", "O", "O", "O", "O", "O", "O", "O", "O", "Sc", "Sc", "Sc", "Sc", "Y", "Y", "Y", "Y"], "cell": [[5.524, 0.0, 0.0], [0.0, 5.524, 0.0], [0.0, 0.0, 7.977825]], "positions": [[1.083969, 1.679674, 7.428888], [3.845969, 1.082326, 0.548937], [1.678031, 4.441674, 7.428888], [4.440031, 3.844326, 0.548937], [0.709903, 0.29932, 1.994456], [2.052097, 3.06132, 1.994456], [1.083969, 1.679674, 4.537849], [3.845969, 1.082326, 3.439976], [1.678031, 4.441674, 4.537849], [4.440031, 3.844326, 3.439976], [4.814097, -0.29932, 5.983369], [3.471903, 2.46268, 5.983369], [-0.0, 0.0, 0.0], [2.762, 2.762, 0.0], [0.0, -0.0, 3.988913], [2.762, 2.762, 3.988913], [2.865009, -0.308366, 1.994456], [-0.103009, 2.453634, 1.994456], [2.658991, 0.308366, 5.983369], [0.103009, 3.070366, 5.983369]]}}, {"material": "CaTi₀.₇₅Ge₀.₂₅O₃", "is_an_ordered_model_of_an_alloy": true, "strains_along_the_cell_vectors_in_the_plane_percent": [2.89, 2.89], "principal_strains_in_the_plane_percent": [2.89, 2.89], "strain_along_the_growth_percent": -1.79, "mean_bonds_A": {"Ti–O": 1.976, "Ge–O": 1.93}, "mean_B_O_B_angles_degrees": {"in the plane": 157.7, "across the plane": 154.1}, "electronic_permittivity_r2scan": 5.24, "share_of_exact_exchange": 0.191, "orbitals_of_the_edges_r2scan": {"valence": {"O 2p": 0.99}, "conduction": {"O 2p": 0.015, "Ti 3d": 0.983}}, "gap_eV": {"r²SCAN": 2.71, "HSE06": 3.854, "dielectric-dependent hybrid": 4.047, "that hybrid with spin–orbit coupling": 4.046}, "structure_before_relaxing_A": {"symbols": ["O", "O", "O", "O", "O", "O", "O", "O", "O", "O", "O", "O", "Ti", "Ti", "Ti", "Ge", "Ca", "Ca", "Ca", "Ca"], "cell": [[5.524, 0.0, 0.0], [0.0, 5.524, 0.0], [0.0, 0.0, 7.463457]], "positions": [[1.2429, 1.5191, -0.186609], [4.0049, 1.2429, 0.186609], [1.5191, 4.2811, -0.186609], [4.2811, 4.0049, 0.186609], [0.276167, 0.0, 1.865864], [2.485833, 2.762, 1.865864], [1.2429, 1.5191, 3.918337], [4.0049, 1.2429, 3.54512], [1.5191, 4.2811, 3.918337], [4.2811, 4.0049, 3.54512], [-0.276167, 0.0, 5.597593], [3.038167, 2.762, 5.597593], [0.0, 0.0, 0.0], [2.762, 2.762, 0.0], [0.0, 0.0, 3.731729], [2.762, 2.762, 3.731729], [2.762, 0.0, 1.865864], [0.0, 2.762, 1.865864], [2.762, 0.0, 5.597593], [0.0, 2.762, 5.597593]]}, "structure_after_relaxing_A": {"symbols": ["O", "O", "O", "O", "O", "O", "O", "O", "O", "O", "O", "O", "Ti", "Ti", "Ti", "Ge", "Ca", "Ca", "Ca", "Ca"], "cell": [[5.524, 0.0, 0.0], [0.0, 5.524, 0.0], [0.000243, 0.016437, 7.456284]], "positions": [[1.1944, 1.590457, 7.167866], [3.95275, 1.193929, 0.283713], [1.571493, 4.346509, 7.172572], [4.329843, 3.949981, 0.288419], [0.417325, 0.101087, 1.869063], [2.342893, 2.85756, 1.907543], [1.242788, 1.570301, 4.029794], [3.960509, 1.247027, 3.429957], [1.563733, 4.29341, 4.026327], [4.281455, 3.970137, 3.426491], [5.106917, -0.084649, 5.587221], [3.18135, 2.682878, 5.548742], [-0.0, 0.0, 0.0], [2.762, 2.762, -0.0], [0.000121, 0.008219, 3.728142], [2.762121, 2.770219, 3.728142], [2.795061, -0.201206, 1.882944], [-0.041249, 2.571178, 1.87777], [2.729182, 0.217643, 5.57334], [0.041492, 2.969259, 5.578514]]}}], "superlattice": {"thicknesses_A": {"CaTi₀.₇₅Ge₀.₂₅O₃": 20.5, "YScO₃": 25.9}, "atoms_held": [1, 3, 6, 8, 11, 14, 17, 20, 23, 26, 29, 31, 34, 36, 39, 42, 45, 48, 51, 53, 56, 59, 63, 66, 70, 73, 76, 79, 82, 85, 89, 92, 95, 98, 102, 105, 108, 111, 115, 118], "structure_before_relaxing_A": {"symbols": ["O", "O", "O", "O", "O", "O", "O", "O", "O", "O", "O", "O", "O", "O", "O", "O", "O", "O", "O", "O", "O", "O", "O", "O", "O", "O", "O", "O", "O", "O", "O", "O", "O", "Ti", "Ti", "Ti", "Ti", "Ti", "Ti", "Ti", "Ti", "Ge", "Ge", "Ge", "Ca", "Ca", "Ca", "Ca", "Ca", "Ca", "Ca", "Ca", "Ca", "Ca", "Ca", "O", "O", "O", "O", "O", "O", "O", "O", "O", "O", "O", "O", "O", "O", "O", "O", "O", "O", "O", "O", "O", "O", "O", "O", "O", "O", "O", "O", "O", "O", "O", "O", "O", "O", "O", "O", "O", "O", "O", "Sc", "Sc", "Sc", "Sc", "Sc", "Sc", "Sc", "Sc", "Sc", "Sc", "Sc", "Sc", "Sc", "Y", "Y", "Y", "Y", "Y", "Y", "Y", "Y", "Y", "Y", "Y", "Y", "Y"], "cell": [[5.524, 0.0, 0.0], [0.0, 5.524, 0.0], [0.000668, 0.045202, 46.432712]], "positions": [[1.194825, 1.619221, 46.144294], [1.1944, 1.590457, 7.167866], [1.194643, 1.606894, 14.62415], [3.952993, 1.210366, 7.739997], [3.953236, 1.226803, 15.196281], [1.571918, 4.375273, 46.149], [1.571493, 4.346509, 7.172572], [1.571736, 4.362946, 14.628856], [4.330086, 3.966418, 7.744703], [4.330329, 3.982855, 15.200987], [0.417325, 0.101087, 1.869063], [0.417568, 0.117524, 9.325347], [0.417811, 0.133961, 16.781631], [2.342893, 2.85756, 1.907543], [2.343136, 2.873997, 9.363827], [2.343379, 2.890434, 16.820111], [1.242788, 1.570301, 4.029794], [1.243031, 1.586738, 11.486078], [1.243274, 1.603175, 18.942362], [3.960509, 1.247027, 3.429957], [3.960752, 1.263464, 10.886241], [3.960995, 1.279901, 18.342525], [1.563733, 4.29341, 4.026327], [1.563976, 4.309847, 11.482611], [1.564219, 4.326284, 18.938895], [4.281455, 3.970137, 3.426491], [4.281698, 3.986574, 10.882775], [4.281941, 4.003011, 18.339059], [5.106917, 5.439351, 5.587221], [5.10716, 5.455788, 13.043505], [3.18135, 2.682878, 5.548742], [3.181593, 2.699315, 13.005026], [3.181836, 2.715752, 20.46131], [0.0, -0.0, -0.0], [0.000243, 0.016437, 7.456284], [0.000486, 0.032874, 14.912568], [2.762243, 2.778437, 7.456284], [2.762486, 2.794874, 14.912568], [0.000121, 0.008219, 3.728142], [0.000364, 0.024656, 11.184426], [0.000607, 0.041093, 18.64071], [2.762121, 2.770219, 3.728142], [2.762364, 2.786656, 11.184426], [2.762607, 2.803093, 18.64071], [2.795061, 5.322794, 1.882944], [2.795304, 5.339231, 9.339228], [2.795547, 5.355668, 16.795512], [5.482751, 2.571178, 1.87777], [5.482994, 2.587615, 9.334054], [5.483237, 2.604052, 16.790338], [2.729182, 0.217643, 5.57334], [2.729425, 0.23408, 13.029624], [0.041492, 2.969259, 5.578514], [0.041735, 2.985696, 13.034798], [0.041978, 3.002133, 20.491082], [1.084637, 1.724876, 21.9503], [1.084637, 1.724876, 29.928125], [1.084637, 1.724876, 37.90595], [3.846637, 1.127528, 23.048174], [3.846637, 1.127528, 31.025999], [3.846637, 1.127528, 39.003824], [3.845969, 1.082326, 0.548937], [1.678699, 4.486876, 21.9503], [1.678699, 4.486876, 29.928125], [1.678699, 4.486876, 37.90595], [4.440699, 3.889528, 23.048174], [4.440699, 3.889528, 31.025999], [4.440699, 3.889528, 39.003824], [4.440031, 3.844326, 0.548937], [0.710571, 0.344522, 24.493693], [0.710571, 0.344522, 32.471518], [0.710571, 0.344522, 40.449343], [2.052765, 3.106522, 24.493693], [2.052765, 3.106522, 32.471518], [2.052765, 3.106522, 40.449343], [1.084637, 1.724876, 27.037086], [1.084637, 1.724876, 35.014911], [1.084637, 1.724876, 42.992736], [3.846637, 1.127528, 25.939213], [3.846637, 1.127528, 33.917038], [3.846637, 1.127528, 41.894863], [1.678699, 4.486876, 27.037086], [1.678699, 4.486876, 35.014911], [1.678699, 4.486876, 42.992736], [4.440699, 3.889528, 25.939213], [4.440699, 3.889528, 33.917038], [4.440699, 3.889528, 41.894863], [4.814765, 5.269882, 20.504781], [4.814765, 5.269882, 28.482606], [4.814765, 5.269882, 36.460431], [4.814765, 5.269882, 44.438256], [3.472571, 2.507882, 28.482606], [3.472571, 2.507882, 36.460431], [3.472571, 2.507882, 44.438256], [0.000668, 0.045202, 22.499237], [0.000668, 0.045202, 30.477062], [0.000668, 0.045202, 38.454887], [2.762668, 2.807202, 22.499237], [2.762668, 2.807202, 30.477062], [2.762668, 2.807202, 38.454887], [2.762, 2.762, -0.0], [0.000668, 0.045202, 26.48815], [0.000668, 0.045202, 34.465975], [0.000668, 0.045202, 42.4438], [2.762668, 2.807202, 26.48815], [2.762668, 2.807202, 34.465975], [2.762668, 2.807202, 42.4438], [2.865677, 5.260836, 24.493693], [2.865677, 5.260836, 32.471518], [2.865677, 5.260836, 40.449343], [5.421659, 2.498836, 24.493693], [5.421659, 2.498836, 32.471518], [5.421659, 2.498836, 40.449343], [2.659659, 0.353568, 20.504781], [2.659659, 0.353568, 28.482606], [2.659659, 0.353568, 36.460431], [2.659659, 0.353568, 44.438256], [0.103677, 3.115568, 28.482606], [0.103677, 3.115568, 36.460431], [0.103677, 3.115568, 44.438256]]}, "structure_after_relaxing_A": {"symbols": ["O", "O", "O", "O", "O", "O", "O", "O", "O", "O", "O", "O", "O", "O", "O", "O", "O", "O", "O", "O", "O", "O", "O", "O", "O", "O", "O", "O", "O", "O", "O", "O", "O", "Ti", "Ti", "Ti", "Ti", "Ti", "Ti", "Ti", "Ti", "Ge", "Ge", "Ge", "Ca", "Ca", "Ca", "Ca", "Ca", "Ca", "Ca", "Ca", "Ca", "Ca", "Ca", "O", "O", "O", "O", "O", "O", "O", "O", "O", "O", "O", "O", "O", "O", "O", "O", "O", "O", "O", "O", "O", "O", "O", "O", "O", "O", "O", "O", "O", "O", "O", "O", "O", "O", "O", "O", "O", "O", "O", "Sc", "Sc", "Sc", "Sc", "Sc", "Sc", "Sc", "Sc", "Sc", "Sc", "Sc", "Sc", "Sc", "Y", "Y", "Y", "Y", "Y", "Y", "Y", "Y", "Y", "Y", "Y", "Y", "Y"], "cell": [[5.524, 0.0, 0.0], [0.0, 5.524, 0.0], [0.000668, 0.045202, 46.432712]], "positions": [[1.087097, 1.579018, 45.916256], [1.1944, 1.590457, 7.167866], [1.197362, 1.660398, 14.639955], [3.952993, 1.210366, 7.739997], [3.915677, 1.235017, 15.206592], [1.602625, 4.426973, 45.905656], [1.571493, 4.346509, 7.172572], [1.579913, 4.406195, 14.642132], [4.330086, 3.966418, 7.744703], [4.366868, 3.984536, 15.203293], [0.429856, 0.117909, 1.829801], [0.417568, 0.117524, 9.325347], [0.424585, 0.150032, 16.782392], [2.342765, 2.888248, 1.948303], [2.343136, 2.873997, 9.363827], [2.338732, 2.915319, 16.84734], [1.244448, 1.570993, 4.03535], [1.243031, 1.586738, 11.486078], [1.25573, 1.610487, 18.985034], [3.962876, 1.241706, 3.434747], [3.960752, 1.263464, 10.886241], [3.947294, 1.209285, 18.303359], [1.56108, 4.311695, 4.038272], [1.563976, 4.309847, 11.482611], [1.679474, 4.38772, 19.012968], [4.305581, 3.972928, 3.441167], [4.281698, 3.986574, 10.882775], [4.351066, 3.954373, 18.276324], [5.108775, 5.445211, 5.589043], [5.10716, 5.455788, 13.043505], [3.181258, 2.687814, 5.547605], [3.181593, 2.699315, 13.005026], [3.300435, 2.622439, 20.414481], [-0.096098, -0.028819, -0.056738], [0.000243, 0.016437, 7.456284], [0.004818, -0.078755, 14.936038], [2.762243, 2.778437, 7.456284], [2.744798, 2.700329, 14.917248], [-0.003795, -0.027822, 3.715488], [0.000364, 0.024656, 11.184426], [-0.130691, 0.035183, 18.654117], [2.754086, 2.746835, 3.730782], [2.762364, 2.786656, 11.184426], [2.762399, 2.851341, 18.666314], [2.752503, 5.310401, 1.965448], [2.795304, 5.339231, 9.339228], [2.746628, 5.321025, 16.774515], [5.527565, 2.534899, 1.946818], [5.482994, 2.587615, 9.334054], [5.498527, 2.539041, 16.759702], [2.727141, 0.21791, 5.585119], [2.729425, 0.23408, 13.029624], [0.039367, 2.959828, 5.586308], [0.041735, 2.985696, 13.034798], [0.077567, 3.0495, 20.503325], [1.145055, 1.701962, 21.963699], [1.084637, 1.724876, 29.928125], [1.086786, 1.721889, 37.904077], [3.88845, 1.165862, 22.967011], [3.846637, 1.127528, 31.025999], [3.854242, 1.133085, 39.008584], [3.853557, 0.932636, 0.252353], [1.786207, 4.577326, 22.040425], [1.678699, 4.486876, 29.928125], [1.675563, 4.483329, 37.902961], [4.451357, 3.916866, 23.028326], [4.440699, 3.889528, 31.025999], [4.433105, 3.896872, 39.013908], [4.587468, 3.783665, 0.241158], [0.719926, 0.360156, 24.499485], [0.710571, 0.344522, 32.471518], [0.724682, 0.345553, 40.453481], [2.050119, 3.123132, 24.483402], [2.052765, 3.106522, 32.471518], [2.043112, 3.105848, 40.450749], [1.093259, 1.724706, 27.041447], [1.084637, 1.724876, 35.014911], [1.092259, 1.706461, 43.027436], [3.856906, 1.154288, 25.888354], [3.846637, 1.127528, 33.917038], [3.868687, 1.131872, 41.886964], [1.658025, 4.480043, 27.052035], [1.678699, 4.486876, 35.014911], [1.68335, 4.475237, 43.014023], [4.429301, 3.913095, 25.914168], [4.440699, 3.889528, 33.917038], [4.433928, 3.896154, 41.904102], [4.942577, 5.406601, 20.473153], [4.806665, 5.2758, 28.478483], [4.814765, 5.269882, 36.460431], [4.874302, 5.300618, 44.458431], [3.475372, 2.51, 28.474186], [3.472571, 2.507882, 36.460431], [3.443878, 2.512774, 44.410431], [0.063789, 0.045978, 22.528324], [0.000668, 0.045202, 30.477062], [0.005019, 0.045701, 38.454932], [2.733628, 2.835402, 22.506327], [2.762668, 2.807202, 30.477062], [2.758418, 2.80688, 38.456214], [2.816557, 2.759263, -0.044252], [-0.003263, 0.05733, 26.48179], [0.000668, 0.045202, 34.465975], [0.026389, 0.03669, 42.433971], [2.761483, 2.822551, 26.477111], [2.762668, 2.807202, 34.465975], [2.748737, 2.793771, 42.439593], [2.884829, 5.28294, 24.425951], [2.865677, 5.260836, 32.471518], [2.88346, 5.256498, 40.454842], [5.410472, 2.515408, 24.473152], [5.421659, 2.498836, 32.471518], [5.407682, 2.496996, 40.45494], [2.652818, 0.384266, 20.528507], [2.649774, 0.357824, 28.479214], [2.659659, 0.353568, 36.460431], [2.649163, 0.336033, 44.484938], [0.108715, 3.121176, 28.478708], [0.103677, 3.115568, 36.460431], [0.091797, 3.092806, 44.492866]]}}, "run_times": ["r²SCAN relaxation of a strained layer in the DFT code, 4 runs (20 atoms): 33 to 98 s each on 16 vCPUs (AMD EPYC, Intel Xeon).", "r²SCAN bands and permittivity of a strained layer in the DFT code, 2 runs (20 atoms): 51 to 120 s each on 16 vCPUs (AMD EPYC).", "r²SCAN, HSE06, dielectric-dependent hybrid and spin–orbit levels of a strained layer in the DFT code, 2 runs (20 atoms): 94 to 115 s each on 16 vCPUs (AMD EPYC).", "r²SCAN relaxation of the superlattice (120 atoms): 311 s on 16 vCPUs (Intel Xeon)."]}